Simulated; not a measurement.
{"formula": "Ti4Mn3Co", "space_group": "Pmmm", "property": "orbital make-up of the electronic states", "method": {"name": "r²SCAN, with Löwdin's projections of the states", "program": "our DFT code", "known_error": "In our tests on 61 crystals, our DFT code and VASP agreed within 0.05 eV on a centre and 1 point on a share nine times in ten, but another choice of orbitals often changes a share by 10 to 60% of itself, and typically moves a centre by 0.1 eV, or by 0.3 for an early metal's d and 0.7 for a metal's p."}, "notes": ["Our DFT code projects the states on free atoms' orbitals, made orthogonal by Löwdin's method, and our own script averages over energy, so counts and shares are approximate.", "A shell's centre is the mean energy of the middle 80% of its filled states, over all its element's atoms, and its marks are the means around their 10% and 90% points. Its count includes its share of the bonds, so a formally empty shell has one too.", "Energies are from the Fermi level, and states are counted down to −12 eV, or −17 for Ti 3d. A shell may have gaps between its marks, so its centre is a mean and needn't be a level. Weight in a distant band can pull a mark far out, and the centre too.", "Densities of states are of both spins, and are converged to about 5%, except beside narrow peaks and in dips. Those at the Fermi level are averaged over about 0.1 eV, so beside a steep edge they take in its tail.", "The rest of the states lies in shells that aren't named, such as most elements' outer s, or in no orbital, as between the atoms. Most metals' empty p shells aren't projected on, so their neighbours' counts and shares take in part of that weight.", "The remaining notes are on the crystal's structure and ground state.", "r²SCAN puts the magnetic metals Cr, Fe and Co too low in energy beside many of their compounds, so one that has been made can seem unstable, most of all where that element is among its competing phases.", "r²SCAN can give a metal moments that are too large, or that the real one lacks, and can choose the wrong order."], "values": {"filled_shells": {"Ti 3d": {"electrons_per_atom": 3.0, "centre_eV": -1.88, "lower_mark_eV": -3.6, "upper_mark_eV": -0.4}, "Mn 3d": {"electrons_per_atom": 5.9, "centre_eV": -1.93, "lower_mark_eV": -3.2, "upper_mark_eV": -0.5}, "Co 3d": {"electrons_per_atom": 7.8, "centre_eV": -2.49, "lower_mark_eV": -3.7, "upper_mark_eV": -1.3}}, "states_at_the_fermi_level_per_eV_per_atom": 0.79, "mean_states_per_eV_per_atom_in_ranges_from_the_fermi_level": {"−1.5 to 0 eV": 1.09, "−0.3 to 0 eV": 0.91, "0 to 0.3 eV": 0.78, "0 to 1.5 eV": 0.92}, "shares_at_the_fermi_level_percent": {"Mn 3d": 39, "Ti 3d": 37, "Co 3d": 6, "the rest": 18}, "states_at_the_fermi_level_per_eV_per_atom_of_its_element": {"Ti 3d": 0.58, "Mn 3d": 0.83, "Co 3d": 0.37}}, "structure": {"cell": {"a": 3.005, "b": 4.265, "c": 8.561}, "sites": [["Ti", "1a", 0, 0, 0], ["Ti", "1c", 0, 0, 0.5], ["Ti", "2r", 0, 0.5, 0.255], ["Mn", "1f", 0.5, 0.5, 0], ["Mn", "2s", 0.5, 0, 0.247], ["Co", "1h", 0.5, 0.5, 0.5]], "relaxed_in": "r²SCAN", "starting_structure": "a calculated one from the Alexandria database"}, "ground_state": {"method": "r²SCAN", "program": "our DFT code", "energy_above_hull_meV_per_atom": 16, "magnetic_order": "ferrimagnetic"}, "notes_on_the_results": {"notes": ["Within 1.5 eV of the Fermi level the density of states, per eV and atom and averaged over about 0.1 eV, is highest (1.71) at the lower end of that range. Within 1.5 eV of the Fermi level it is lowest (0.65) at +0.80 eV."]}, "run_times": {"this_property": ["Our DFT code, r²SCAN single point with density of states (8 atoms, 384 k-points, 2,816-point k-mesh for the density of states, spin-polarised): 43 s on 16 vCPUs (AMD EPYC)."]}}